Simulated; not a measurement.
{"series": "Ions by the loss of Br from CoBr(CO)ₙ, in the gas", "what_changes": "the number of CO ligands, n", "about": "These values are gathered from the members' own records, and the series may have further members that aren't given here. A pair of members is compared in the methods that have both. The methods disagree on it if two put it in opposite orders, each by more than any stated margin, and it's otherwise too close to tell if one is within that margin. Signs are counted likewise. A percentage is null where the mean size is within the margin. Agreement between methods doesn't show that they're right.", "quantities": [{"quantity": "the threshold at 0 K of dissociative attachment, with the electron on what is lost, in eV", "methods_and_checks": ["A threshold is the least energy that an electron has to bring for the parts at rest, with no barrier or resonance calculated, and a negative one means that the step gives out energy. Single points in PySCF, in a triple-zeta basis with diffuse functions (quadruple zeta for CCSD(T)), on ωB97X-D3(BJ) structures, with a shared spin–orbit shift and, unless the value is vertical, zero-point energy. A member may never have been made. Each ion has the lowest form that any start reached. Other isomers weren't searched for, and may lie lower. Thresholds of attachment aren't checked against measurements."], "members": [{"member": "e⁻ + CoBr → Co + Br⁻", "note": "The double hybrid lies 0.68 eV outside the other functionals' range for this value. Either side may be wrong, as where one determinant describes a species badly. In the reference determinant of B2GP-PLYP-D3(BJ), CoBr is a mixture of spins (⟨S²⟩ is 2.90, against 2.00 for a pure triplet), which makes B2GP-PLYP-D3(BJ) less sure. Its own record has more doubts.", "ωB97M-V": 0.34, "PBE0-D3(BJ)": 0.13, "r²SCAN-D4": 0.14, "B2GP-PLYP-D3(BJ)": -0.56, "CCSD(T)": 0.24}, {"member": "e⁻ + CoBr(CO) → Co(CO) + Br⁻", "note": "In ωB97M-V, Co(CO) is a mixture of spins (⟨S²⟩ is 0.99, against 0.75 for a pure doublet), and no energy is corrected for that.", "ωB97M-V": 0.86, "PBE0-D3(BJ)": 0.94, "r²SCAN-D4": 0.81, "B2GP-PLYP-D3(BJ)": 1.12, "CCSD(T)": 0.81}, {"member": "e⁻ + CoBr(CO)2 → Co(CO)2 + Br⁻", "note": "The double hybrid lies 0.82 eV outside the other functionals' range for this value. Either side may be wrong, as where one determinant describes a species badly. In the reference determinant of B2GP-PLYP-D3(BJ), Co(CO)2 is a mixture of spins (⟨S²⟩ is 0.92, against 0.75 for a pure doublet), which makes B2GP-PLYP-D3(BJ) less sure.", "ωB97M-V": 0.12, "PBE0-D3(BJ)": 0.14, "r²SCAN-D4": 0.05, "B2GP-PLYP-D3(BJ)": -0.77, "CCSD(T)": -0.14}, {"member": "e⁻ + CoBr(CO)3 → Co(CO)3 + Br⁻", "note": "The methods disagree on the spin of CoBr(CO)3: the singlet is lower in B2GP-PLYP-D3(BJ), by up to 0.13 eV. The relaxed CoBr(CO)3 is taken as the triplet in every method. In the reference determinant of CCSD(T), Co(CO)3 is a mixture of spins (⟨S²⟩ is 1.08, against 0.75 for a pure doublet), which makes CCSD(T) and B2GP-PLYP-D3(BJ) less sure.", "ωB97M-V": -0.19, "PBE0-D3(BJ)": -0.29, "r²SCAN-D4": -0.45, "B2GP-PLYP-D3(BJ)": 0.01, "CCSD(T)": -0.29}], "agreement": {"margin": 0.05, "all methods": {"on_each_member's_sign": {"agree": 1, "disagree": 2, "too_close_to_tell": 1}, "on_each_pair's_order": {"agree": 3, "disagree": 2, "too_close_to_tell": 1}}, "PBE0-D3(BJ) against ωB97M-V": {"on_each_member's_sign": {"agree": 4, "disagree": 0}, "on_each_pair's_order": {"agree": 5, "disagree": 0, "too_close_to_tell": 1}, "mean_difference": -0.0525, "mean_absolute_difference_as_percent_of_the_mean_size": 27.2, "mean_absolute_difference_in_changes_between_members_as_percent_of_their_mean_size": 29.4}, "r²SCAN-D4 against ωB97M-V": {"on_each_member's_sign": {"agree": 3, "disagree": 0, "too_close_to_tell": 1}, "on_each_pair's_order": {"agree": 6, "disagree": 0}, "mean_difference": -0.145, "mean_absolute_difference_as_percent_of_the_mean_size": 38.4, "mean_absolute_difference_in_changes_between_members_as_percent_of_their_mean_size": 22.6}, "B2GP-PLYP-D3(BJ) against ωB97M-V": {"on_each_member's_sign": {"agree": 1, "disagree": 2, "too_close_to_tell": 1}, "on_each_pair's_order": {"agree": 4, "disagree": 2}, "mean_difference": -0.333, "mean_absolute_difference_as_percent_of_the_mean_size": 149.0, "mean_absolute_difference_in_changes_between_members_as_percent_of_their_mean_size": 135.6}, "CCSD(T) against ωB97M-V": {"on_each_member's_sign": {"agree": 3, "disagree": 1}, "on_each_pair's_order": {"agree": 6, "disagree": 0}, "mean_difference": -0.128, "mean_absolute_difference_as_percent_of_the_mean_size": 33.8, "mean_absolute_difference_in_changes_between_members_as_percent_of_their_mean_size": 18.7}}}, {"quantity": "the threshold at 0 K of dissociative ionisation, in eV", "methods_and_checks": ["A threshold is the least energy that an electron has to bring for the parts at rest, with no barrier or resonance calculated, and a negative one means that the step gives out energy. Single points in PySCF, in a triple-zeta basis with diffuse functions (quadruple zeta for CCSD(T)), on ωB97X-D3(BJ) structures, with a shared spin–orbit shift and, unless the value is vertical, zero-point energy. A member may never have been made. Each ion has the lowest form that any start reached. Other isomers weren't searched for, and may lie lower. The check that follows covers only the members that are marked as within it. On 16 measured thresholds of dissociative ionisation (of halomethanes, three hydrides and three carbonyls), ωB97M-V is off by a mean of 0.25 eV (2.1%), which passes the limit of 3% that was set beforehand, as do its trends."], "members": [{"member": "e⁻ + CoBr → Co⁺ + Br + 2 e⁻", "note": "The double hybrid lies 0.73 eV outside the other functionals' range for this value. Either side may be wrong, as where one determinant describes a species badly. The spin–orbit shift, which is only rough for a transition metal's ions, is 0.11 eV for this value. Its own record has more doubts.", "ωB97M-V": 10.82, "PBE0-D3(BJ)": 11.01, "r²SCAN-D4": 11.44, "B2GP-PLYP-D3(BJ)": 10.1, "CCSD(T)": 10.9}, {"member": "e⁻ + CoBr(CO) → Co(CO)⁺ + Br + 2 e⁻", "ωB97M-V": 10.71, "PBE0-D3(BJ)": 10.99, "r²SCAN-D4": 11.41, "B2GP-PLYP-D3(BJ)": 11.0, "CCSD(T)": 11.02}, {"member": "e⁻ + CoBr(CO)2 → Co(CO)2⁺ + Br + 2 e⁻", "ωB97M-V": 10.0, "PBE0-D3(BJ)": 10.25, "r²SCAN-D4": 10.71, "B2GP-PLYP-D3(BJ)": 10.21, "CCSD(T)": 10.27}, {"member": "e⁻ + CoBr(CO)3 → Co(CO)3⁺ + Br + 2 e⁻", "note": "The methods disagree on the spin of CoBr(CO)3: the singlet is lower in B2GP-PLYP-D3(BJ), by up to 0.13 eV. The relaxed CoBr(CO)3 is taken as the triplet in every method. ωB97M-V is 0.37 eV from CCSD(T) for this value, so the main value is unsure.", "ωB97M-V": 9.9, "PBE0-D3(BJ)": 10.18, "r²SCAN-D4": 10.69, "B2GP-PLYP-D3(BJ)": 10.23, "CCSD(T)": 10.27}], "agreement": {"margin": 0.05, "all methods": {"on_each_member's_sign": {"agree": 4, "disagree": 0}, "on_each_pair's_order": {"agree": 2, "disagree": 3, "too_close_to_tell": 1}}, "PBE0-D3(BJ) against ωB97M-V": {"on_each_member's_sign": {"agree": 4, "disagree": 0}, "on_each_pair's_order": {"agree": 5, "disagree": 0, "too_close_to_tell": 1}, "mean_difference": 0.25, "mean_absolute_difference_as_percent_of_the_mean_size": 2.4, "mean_absolute_difference_in_changes_between_members_as_percent_of_their_mean_size": 8.6}, "r²SCAN-D4 against ωB97M-V": {"on_each_member's_sign": {"agree": 4, "disagree": 0}, "on_each_pair's_order": {"agree": 4, "disagree": 0, "too_close_to_tell": 2}, "mean_difference": 0.705, "mean_absolute_difference_as_percent_of_the_mean_size": 6.8, "mean_absolute_difference_in_changes_between_members_as_percent_of_their_mean_size": 15.0}, "B2GP-PLYP-D3(BJ) against ωB97M-V": {"on_each_member's_sign": {"agree": 4, "disagree": 0}, "on_each_pair's_order": {"agree": 2, "disagree": 3, "too_close_to_tell": 1}, "mean_difference": 0.0275, "mean_absolute_difference_as_percent_of_the_mean_size": 3.7, "mean_absolute_difference_in_changes_between_members_as_percent_of_their_mean_size": 93.1}, "CCSD(T) against ωB97M-V": {"on_each_member's_sign": {"agree": 4, "disagree": 0}, "on_each_pair's_order": {"agree": 4, "disagree": 1, "too_close_to_tell": 1}, "mean_difference": 0.257, "mean_absolute_difference_as_percent_of_the_mean_size": 2.5, "mean_absolute_difference_in_changes_between_members_as_percent_of_their_mean_size": 26.2}}}, {"quantity": "the threshold at 0 K of dissociative attachment, with the electron on what remains, in eV", "methods_and_checks": ["A threshold is the least energy that an electron has to bring for the parts at rest, with no barrier or resonance calculated, and a negative one means that the step gives out energy. Single points in PySCF, in a triple-zeta basis with diffuse functions (quadruple zeta for CCSD(T)), on ωB97X-D3(BJ) structures, with a shared spin–orbit shift and, unless the value is vertical, zero-point energy. A member may never have been made. Each ion has the lowest form that any start reached. Other isomers weren't searched for, and may lie lower. Thresholds of attachment aren't checked against measurements."], "members": [{"member": "e⁻ + CoBr → Co⁻ + Br", "note": "The double hybrid lies 0.71 eV outside the other functionals' range for this value. Either side may be wrong, as where one determinant describes a species badly. In the reference determinant of B2GP-PLYP-D3(BJ), CoBr is a mixture of spins (⟨S²⟩ is 2.90, against 2.00 for a pure triplet), which makes B2GP-PLYP-D3(BJ) less sure. Its own record has more doubts.", "ωB97M-V": 2.57, "PBE0-D3(BJ)": 2.52, "r²SCAN-D4": 2.55, "B2GP-PLYP-D3(BJ)": 1.81, "CCSD(T)": 2.44}, {"member": "e⁻ + CoBr(CO) → Co(CO)⁻ + Br", "note": "ωB97M-V is 0.37 eV from CCSD(T) for this value, so the main value is unsure. In ωB97M-V, Co(CO)⁻ is a mixture of spins (⟨S²⟩ is 2.25, against 2.00 for a pure triplet), and no energy is corrected for that.", "ωB97M-V": 3.48, "PBE0-D3(BJ)": 3.39, "r²SCAN-D4": 3.13, "B2GP-PLYP-D3(BJ)": 3.55, "CCSD(T)": 3.11}, {"member": "e⁻ + CoBr(CO)2 → Co(CO)2⁻ + Br", "note": "The methods disagree on the spin of Co(CO)2⁻: the triplet is lower in B2GP-PLYP-D3(BJ), by up to 0.11 eV. The relaxed Co(CO)2⁻ is taken as the singlet in every method. In ωB97M-V, Co(CO)2⁻ is a mixture of spins (⟨S²⟩ is 1.20, against 0.00 for a pure singlet), and no energy is corrected for that.", "ωB97M-V": 2.66, "PBE0-D3(BJ)": 2.52, "r²SCAN-D4": 2.34, "B2GP-PLYP-D3(BJ)": 2.92, "CCSD(T)": 2.5}, {"member": "e⁻ + CoBr(CO)3 → Co(CO)3⁻ + Br", "note": "The methods disagree on the spin of CoBr(CO)3: the singlet is lower in B2GP-PLYP-D3(BJ), by up to 0.13 eV. The relaxed CoBr(CO)3 is taken as the triplet in every method. ωB97M-V is 1.02 eV from CCSD(T) for this value, so the main value is unsure. Its own record has more doubts.", "ωB97M-V": 1.77, "PBE0-D3(BJ)": 1.44, "r²SCAN-D4": 0.76, "B2GP-PLYP-D3(BJ)": -1.73, "CCSD(T)": 0.75}], "agreement": {"margin": 0.05, "all methods": {"on_each_member's_sign": {"agree": 3, "disagree": 1}, "on_each_pair's_order": {"agree": 5, "disagree": 1}}, "PBE0-D3(BJ) against ωB97M-V": {"on_each_member's_sign": {"agree": 4, "disagree": 0}, "on_each_pair's_order": {"agree": 5, "disagree": 0, "too_close_to_tell": 1}, "mean_difference": -0.152, "mean_absolute_difference_as_percent_of_the_mean_size": 5.8, "mean_absolute_difference_in_changes_between_members_as_percent_of_their_mean_size": 17.0}, "r²SCAN-D4 against ωB97M-V": {"on_each_member's_sign": {"agree": 4, "disagree": 0}, "on_each_pair's_order": {"agree": 5, "disagree": 1}, "mean_difference": -0.425, "mean_absolute_difference_as_percent_of_the_mean_size": 16.2, "mean_absolute_difference_in_changes_between_members_as_percent_of_their_mean_size": 57.5}, "B2GP-PLYP-D3(BJ) against ωB97M-V": {"on_each_member's_sign": {"agree": 3, "disagree": 1}, "on_each_pair's_order": {"agree": 6, "disagree": 0}, "mean_difference": -0.983, "mean_absolute_difference_as_percent_of_the_mean_size": 43.8, "mean_absolute_difference_in_changes_between_members_as_percent_of_their_mean_size": 232.0}, "CCSD(T) against ωB97M-V": {"on_each_member's_sign": {"agree": 4, "disagree": 0}, "on_each_pair's_order": {"agree": 6, "disagree": 0}, "mean_difference": -0.42, "mean_absolute_difference_as_percent_of_the_mean_size": 16.0, "mean_absolute_difference_in_changes_between_members_as_percent_of_their_mean_size": 55.2}}}]}